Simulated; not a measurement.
{"formula": "C16H10S2", "space_group": "P-1", "property": "effective masses", "method": {"name": "r²SCAN+rVV10 without spin–orbit coupling or phonons, as the bare bands' conductivity masses, averaged over each edge's carriers at 300 K", "program": "The DFT code and BoltzTraP2 26.3.1"}, "notes": ["A carrier's mass is the harmonic mean over directions.", "The distance to the next band is the least at one k-point, among the states within 0.1 eV of the edge.", "A density-of-states mass gives the effective density of states at 300 K, and can lie under the conductivity mass where a band isn't parabolic.", "Coordinates of k are in the reciprocal axes of the conventional cell.", "The remaining notes are on the crystal's structure and ground state.", "In a crystal of molecules, the gap in r²SCAN+rVV10 was typically 35 to 45% narrower than by G₀W₀ in our tests."], "caution": "Some of these results are doubtful; see the notes after them.", "structure": {"cell": {"a": 5.83, "b": 8.574, "c": 13.056, "alpha": 95.41, "beta": 99.01, "gamma": 104.2}, "sites": [["C", "2i", 0.0083, 0.4962, 0.316], ["C", "2i", 0.0593, 0.31, 0.4406], ["C", "2i", 0.1564, 0.4399, 0.389], ["C", "2i", 0.1538, 0.9471, 0.3093], ["C", "2i", 0.1902, 0.761, 0.582], ["C", "2i", 0.2023, 0.7381, 0.0731], ["C", "2i", 0.2122, 0.2509, 0.5138], ["C", "2i", 0.2393, 0.5754, 0.7055], ["C", "2i", 0.2454, 0.9135, 0.2363], ["C", "2i", 0.2949, 0.6833, 0.9896], ["C", "2i", 0.3383, 0.7036, 0.654], ["C", "2i", 0.3454, 0.2003, 0.5747], ["C", "2i", 0.3229, 0.1213, 0.9415], ["C", "2i", 0.345, 0.8638, 0.1505], ["C", "2i", 0.4161, 0.0656, 0.8584], ["C", "2i", 0.4665, 0.2482, 0.0175], ["H", "2i", 0.017, 0.684, 0.079], ["H", "2i", 0.0853, 0.5964, 0.2763], ["H", "2i", 0.0732, 0.9764, 0.3738], ["H", "2i", 0.1374, 0.0661, 0.9467], ["H", "2i", 0.1818, 0.587, 0.9301], ["H", "2i", 0.2676, 0.86, 0.5414], ["H", "2i", 0.3485, 0.4963, 0.406], ["H", "2i", 0.3036, 0.9675, 0.7997], ["H", "2i", 0.4676, 0.1586, 0.6282], ["H", "2i", 0.5304, 0.7597, 0.6709], ["S", "2i", 0.3288, 0.3123, 0.12], ["S", "2i", 0.4223, 0.4906, 0.7945]], "relaxed_in": "r²SCAN+rVV10", "starting_structure": "a measured one from the Crystallography Open Database"}, "values": {"electron_mass_mₑ": 2.4, "electron_masses_by_direction_mₑ": {"at 27° from [111]": 1.1, "at 23° from [1−1−1]": 3.0, "at 26° from [11−1]": 17}, "electron_density_of_states_mass_mₑ": 3.5, "effective_density_of_conduction_states_at_300_K_per_cm3": 1.7e+20, "conduction_bottom_at": "zone-boundary point k = (0.5, 0, 0)", "distance_to_the_next_conduction_band_eV": 0.05, "hole_mass_mₑ": 15, "hole_masses_by_direction_mₑ": {"at 20° from [1−10]": 11, "at 23° from the normal to the bc plane": 15, "at 18° from the normal to the ab plane": 21}, "hole_density_of_states_mass_mₑ": 8.7, "effective_density_of_valence_states_at_300_K_per_cm3": 6.4e+20, "valence_top_at": "zone-boundary point k = (0.5, 0, −0.5)", "distance_to_the_next_valence_band_eV": 0.01}, "ground_state": {"method": "r²SCAN+rVV10", "program": "dft", "energy_above_hull_meV_per_atom": 314, "magnetic_order": "none"}, "notes_on_the_results": {"notes": ["The remaining notes are on the crystal's structure and ground state.", "Its volume ends 7% smaller than in the measured structure from which it began. The calculation leaves out thermal and zero-point expansion."], "on_the_method": {"known_error": "We have no test on crystals of molecules or on bands as narrow as its holes', whose masses depend strongly on the functional, and whose real carriers often hop as small polarons."}}, "run_times": {"this_property": ["r²SCAN+rVV10 single point with band energies, 5 runs (56 atoms, 16 k-points): from 19 s (bands at 52 k-points) to 3.5 min (bands at 320 k-points) on 16 vCPUs, summing to 7.8 min.", "BoltzTraP2, band interpolation and Boltzmann transport (56 atoms, 8 bands, 582 irreducible k-points): 7 s on 4 vCPUs (AMD EPYC).", "Together these used 2.1 vCPU-hours."]}}